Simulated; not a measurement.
{"formula": "Sr3YRhO6", "space_group": "R-3c", "property": "core-level shift in X-ray photoemission", "of": {"line": "Y 3d", "reference": "yttrium, in space group 194"}, "method": {"name": "r²SCAN without spin–orbit coupling, with a core electron taken out of one atom in a supercell of 44 atoms, and the valence electrons relaxed (ΔSCF). Our own script subtracts the reference crystal's result", "program": "VASP 6.6.1, with our DFT code and pydefect 0.10.1 for a charged supercell's images", "known_error": "In our tests on 16 lines of oxides with a gap, 11 shifts were 0.4 to 1.5 eV above the measured ones, by 1.1 on average, and the others, which were Ti's and those of the narrow-gap Bi₂O₂Se, were up to 0.8 below them."}, "notes": ["The hole leaves the supercell charged. The screening part includes a correction of +0.55 eV for its periodic images, with the electrons' permittivity of 4.2 to 5.0 that our DFT code gives in r²SCAN.", "Counted from the valence band's top, as the known error's measurements of such crystals are too, a shift tells as much of that top as of the atom's charge. Counted from the Fermi level, as most spectra are, the line would lie higher by up to that top's real distance from the conduction band. The top is r²SCAN's, whose error differs between kinds of state, so a small shift between two crystals with unlike tops may be the functional's.", "A positive shift is a higher binding energy than the reference's. The initial-state part is from the level's depth in the ground state, and the screening part is positive where the hole is screened less well than in the reference. Satellites, vibrations and surfaces are left out.", "The level's depth is from the crystal's own cell, and the screening part from two runs of the supercell with the same settings, with the hole and without. There the hole's atom is a species of its own, and the others may have softer PAW files.", "The reference was calculated at its measured structure.", "The remaining notes are on the crystal's structure and ground state.", "In our tests on compounds of Rh, Ir, Pd, Pt or Au with oxygen or a halogen, the gap in r²SCAN was typically 30 to 50% narrower than HSE06's, which may itself be too wide."], "structure": {"cell": {"a": 9.775, "c": 11.335}, "sites": [["Sr", "18e", 0.3696, 0, 0.25], ["Y", "6a", 0, 0, 0.25], ["Rh", "6b", 0, 0, 0], ["O", "36f", 0.0226, 0.179, 0.3877]], "relaxed_in": "r²SCAN", "starting_structure": "a calculated one from the Materials Project"}, "values": {"binding_energy_from_the_valence_band_top_eV": 155.53, "binding_energy_shift_eV": -0.27, "initial_state_part_eV": -2.4, "screening_part_eV": 2.13, "counted_from": "the valence band's top", "reference_counted_from": "the Fermi level"}, "ground_state": {"method": "r²SCAN", "program": "our DFT code", "energy_above_hull_meV_per_atom": 0, "magnetic_order": "none"}, "run_times": {"this_property": ["Our DFT code, r²SCAN DFPT permittivity and Born charges with their ground state (22 atoms, 54 k-points, 54-point k-mesh for the density and further k-points of its own for the field's response): 15 s on 16 vCPUs (AMD EPYC).", "pydefect, image-charge correction: 2 s on 4 vCPUs (Intel Xeon).", "Its runs, timed or not, include those on its reference."]}}